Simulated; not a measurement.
{"formula": "CuBSeS", "space_group": "Cc", "property": "vacancy", "of": {"defect": "Se vacancy", "ends_as": "Cu on Se's site beside a vacancy of Cu", "charge": 0}, "method": {"name": "r²SCAN supercell, relaxed in a fixed cell", "program": "dft", "known_error": "In 25 pure metals the vacancy's energy was 0.3 eV from the measured one on average and up to 1.1 eV off, and five vacancies other than O's in compounds with a gap were 0.2 to 1.1 eV too low; no alloy or metallic compound was checked, and of magnetic compounds only two oxides, whose O vacancies were 0.3 and 0.9 eV too high."}, "notes": ["It is in a supercell of 64 atoms that repeats every 10.3 Å.", "In the compound the chemical potential of Se is at most its element's, and wherever it is lower, the vacancy costs less by as much.", "Only the neutral defect was calculated, though in a crystal with a gap a charged one may cost less.", "The remaining notes are on the crystal's structure and ground state.", "r²SCAN puts Cu's and Ag's filled d levels too high, so such a compound's gap is typically 0.6 to 1.1 eV too narrow, and can close."], "structure": {"cell": {"a": 7.272, "b": 7.272, "c": 5.846, "beta": 127.08}, "sites": [["Cu", "4a", 0, 0.137, 0], ["B", "4a", 0.0228, 0.385, 0.5011], ["Se", "4a", 0.165, 0.1479, 0.7502], ["S", "4a", 0.1161, 0.4019, 0.2516]], "relaxed_in": "r²SCAN", "starting_structure": "a calculated one from the Open Quantum Materials Database"}, "values": {"formation_energy_with_its_atom_put_in_its_element_eV": 2.52, "the_same_with_no_atom_moved_eV": 4.21, "element_as": "trigonal Se (space group P3_121)", "change_of_net_moment_muB": 0.0}, "ground_state": {"method": "r²SCAN", "program": "dft", "energy_above_hull_meV_per_atom": 35, "magnetic_order": "none"}, "notes_on_the_results": {"notes": ["Relaxing moves the nearest atoms: 2 B by 0.01 Å inwards on average; 2 Cu by between 2.22 Å inwards and 0.10 Å outwards. One Cu atom moves into the empty site and leaves its own, so the defect is an antisite beside a vacancy of Cu. The distances that shorten by 0.4 Å or more, to under 3.6 Å, are 1 B–Cu from 3.80 to 2.11 Å, 1 Cu–Cu from 3.54 to 2.58 Å, 1 B–Cu from 3.52 to 2.11 Å, 1 Cu–Se from 4.41 to 3.25 Å, 1 Cu–Se from 3.84 to 3.36 Å, 1 Cu–S from 3.94 to 3.23 Å and 3 more, which may include new bonds.", "The crystal's gap in r²SCAN is 1.65 eV, and the vacancy leaves 2.0 empty states in it, about 0.6 eV above the valence band. Its filled levels lie in the valence band or near it, so any electrons that it frees lie that low, which doesn't rule out a deep donor.", "A learned potential (PET-OMat) gave DFT its first guess. It also pushed the atoms around this vacancy to look for other minima, and the lowest that it reached in that way led DFT to a higher form. Also relaxed: the same site from a pushed guess, 0.05 eV higher (its largest move is Cu's 2.30 Å and its shortest new contact is B–Cu at 2.09 Å)."]}, "run_times": {"this_property": ["The learned potential PET-OMat, relaxations of a supercell with a vacancy (63 atoms, 1 defect position): 63 s on 16 vCPUs (Intel Xeon).", "r²SCAN relaxation in a fixed cell, 4 runs (9 k-points): from 29 s (63 atoms, 6 steps) to 2.0 min (63 atoms, 15 steps) on 16 vCPUs, summing to 4.3 min.", "r²SCAN single point, 9 runs (63 atoms): from 22 s (16 k-points) to 94 s (9 k-points, spin-polarised) on 16 vCPUs, summing to 9.3 min.", "r²SCAN single point, 2 runs (8 atoms): 7 s (128 k-points) and 9 s (72 k-points) on 4 vCPUs (Intel Xeon 6975P-C).", "Together these used 3.9 vCPU-hours.", "Its runs, timed or not, include those on the perfect crystal, but not any shared ones behind its element's energy."]}}